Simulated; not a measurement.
{"formula": "Rb2LaNb2O7", "space_group": "Cmcm", "property": "Bader charges", "method": {"name": "r²SCAN, with Bader's analysis of the density", "program": "our DFT code", "known_error": "In our tests on over 100 crystals, our DFT code's and VASP's mean charges of an element differed by 0.01 e in the median, and by about 0.3 e at most, in perchlorates, where our DFT code's match a calculation with all the electrons."}, "notes": ["Sites are numbered by element in the order of the structure's list, and are given only where an element's atoms differ by 0.05 e or more.", "A Bader charge is not an oxidation state: in a salt it's usually smaller, and in an alloy it also counts how the atoms share the space.", "Our own script averages the atoms' charges, and gives any maximum of the density on a bond between two like atoms of a non-metal or metalloid to those atoms.", "Electrons between the atoms, as in an electride, count as an atom's unless the density has a maximum there."], "structure": {"cell": {"a": 22.422, "b": 5.706, "c": 5.691}, "sites": [["Rb", "8g", 0.1919, 0.2347, 0.25], ["La", "4c", 0, 0.2392, 0.25], ["Nb", "8g", 0.0935, 0.7487, 0.25], ["O", "4c", 0, 0.802, 0.25], ["O", "8e", 0.0878, 0, 0], ["O", "8e", 0.4271, 0, 0], ["O", "8g", 0.1754, 0.7242, 0.25]], "relaxed_in": "r²SCAN", "starting_structure": "a calculated one from the Materials Project"}, "values": {"mean_charges_e": {"Rb": 0.85, "La": 2.16, "Nb": 2.65, "O": -1.31}, "charges_of_unlike_sites_e": {"O1": -1.36, "O2": -1.32, "O3": -1.34, "O4": -1.24}, "mean_basin_volumes_Å3": {"Rb": 24.5, "La": 17.7, "Nb": 9.6, "O": 13.7}}, "ground_state": {"method": "r²SCAN", "program": "our DFT code", "energy_above_hull_meV_per_atom": 0, "magnetic_order": "none"}, "notes_on_the_results": {"notes": ["The remaining notes are on the crystal's structure and ground state.", "The ground state's Fermi level lies about 1.3 eV above a gap of about 2.6 eV, with 2 electrons between them for every 24 atoms."]}, "run_times": {"this_property": ["Our DFT code, r²SCAN single point with Bader charges (24 atoms, 280 k-points): 21 s on 16 vCPUs (AMD EPYC)."]}}